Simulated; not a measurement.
{"formula": "ZrMoAl", "space_group": "Imma", "property": "orbital make-up of the electronic states", "method": {"name": "r²SCAN, with Löwdin's projections of the states", "program": "our DFT code", "known_error": "In our tests on 61 crystals, our DFT code and VASP agreed within 0.05 eV on a centre and 1 point on a share nine times in ten, but another choice of orbitals often changes a share by 10 to 60% of itself, and typically moves a centre by 0.1 eV, or by 0.3 for an early metal's d and 0.7 for a metal's p."}, "notes": ["Our DFT code projects the states on free atoms' orbitals, made orthogonal by Löwdin's method, and our own script averages over energy, so counts and shares are approximate.", "A shell's centre is the mean energy of the middle 80% of its filled states, over all its element's atoms, and its marks are the means around their 10% and 90% points. Its count includes its share of the bonds, so a formally empty shell has one too.", "Energies are from the Fermi level, and states are counted down to −17 eV. A shell may have gaps between its marks, so its centre is a mean and needn't be a level. Weight in a distant band can pull a mark far out, and the centre too.", "Densities of states are of both spins, and are converged to about 5%, except beside narrow peaks and in dips. Those at the Fermi level are averaged over about 0.1 eV, so beside a steep edge they take in its tail.", "The rest of the states lies in shells that aren't named, such as most elements' outer s, or in no orbital, as between the atoms. Most metals' empty p shells aren't projected on, so their neighbours' counts and shares take in part of that weight."], "caution": "The crystal's structure or ground state is in some doubt; see the notes after the results.", "structure": {"cell": {"a": 5.252, "b": 5.39, "c": 7.584}, "sites": [["Zr", "4e", 0, 0.25, 0.6184], ["Mo", "4c", 0.25, 0.25, 0.25], ["Al", "4a", 0, 0, 0]], "relaxed_in": "r²SCAN", "starting_structure": "a calculated one from the Alexandria database"}, "values": {"filled_shells": {"Zr 4d": {"electrons_per_atom": 2.9, "centre_eV": -1.68, "lower_mark_eV": -4.1, "upper_mark_eV": -0.3}, "Mo 4d": {"electrons_per_atom": 5.4, "centre_eV": -2.1, "lower_mark_eV": -4.0, "upper_mark_eV": -0.6}, "Al 3p": {"electrons_per_atom": 2.3, "centre_eV": -2.82, "lower_mark_eV": -5.7, "upper_mark_eV": -0.9}}, "states_at_the_fermi_level_per_eV_per_atom": 0.83, "mean_states_per_eV_per_atom_in_ranges_from_the_fermi_level": {"−1.5 to 0 eV": 0.91, "−0.3 to 0 eV": 0.71, "0 to 0.3 eV": 0.84, "0 to 1.5 eV": 0.73}, "shares_at_the_fermi_level_percent": {"Zr 4d": 49, "Mo 4d": 34, "Al 3p": 7, "the rest": 10}, "states_at_the_fermi_level_per_eV_per_atom_of_its_element": {"Zr 4d": 1.23, "Mo 4d": 0.85, "Al 3p": 0.18}}, "ground_state": {"method": "r²SCAN", "program": "our DFT code", "energy_above_hull_meV_per_atom": 28, "magnetic_order": "none"}, "notes_on_the_results": {"notes": ["Within 1.5 eV of the Fermi level the density of states, per eV and atom and averaged over about 0.1 eV, is highest (1.33) at −1.45 eV. Within 1.5 eV of the Fermi level it is lowest (0.57) at +1.40 eV.", "The remaining notes are on the crystal's structure and ground state.", "Another structure of this formula, one from the Materials Project in space group Amm2, lies 6 meV per atom below the crystal."]}, "run_times": {"this_property": ["Our DFT code, r²SCAN single point with density of states (6 atoms, 10×10×10 k-mesh, 18×18×18 k-mesh for the density of states): 20 s on 16 vCPUs (AMD EPYC)."]}}